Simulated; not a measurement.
{"formula": "Ag3Bi3ZrS8", "space_group": "R-3m", "property": "effective masses", "method": {"name": "r²SCAN without spin–orbit coupling or phonons, as the bare bands' conductivity masses, averaged over each edge's carriers at 300 K", "program": "The DFT code and BoltzTraP2 26.3.1", "known_error": "Without spin–orbit coupling, masses in compounds of Tl, Pb, Bi, Po or At can be far off, and in our tests on two lead chalcogenides were about four times the measured ones or more."}, "notes": ["A carrier's mass is the harmonic mean over directions.", "The distance to the next band is the least at one k-point, among the states within 0.1 eV of the edge.", "Spin–orbit coupling on its heavy atoms can change the masses markedly.", "Coordinates of k are in the reciprocal axes of the conventional cell.", "The remaining notes are on the crystal's structure and ground state.", "r²SCAN puts Cu's and Ag's filled d levels too high, so such a compound's gap is typically 0.6 to 1.1 eV too narrow, and can close.", "With spin–orbit coupling a gap in r²SCAN is usually too narrow, so it needn't be nearer the real one than the gap without."], "caution": "Some of these results are doubtful; see the notes after them.", "structure": {"cell": {"a": 7.983, "c": 18.95}, "sites": [["Ag", "9d", 0.5, 0, 0.5], ["Bi", "9e", 0.5, 0, 0], ["Zr", "3a", 0, 0, 0], ["S", "6c", 0, 0, 0.2462], ["S", "18h", 0.1545, 0.8455, 0.0785]], "relaxed_in": "r²SCAN", "starting_structure": "a calculated one from the Alexandria database"}, "values": {"electron_mass_mₑ": 0.31, "electron_masses_by_direction_mₑ": {"in the ab plane": 0.28, "along c": 0.4}, "electron_density_of_states_mass_mₑ": 0.78, "effective_density_of_conduction_states_at_300_K_per_cm3": 1.7e+19, "conduction_bottom_at": "zone-boundary point k = (0.5, 0, 0.5)", "distance_to_the_next_conduction_band_eV": 0.15, "hole_mass_mₑ": 0.28, "hole_masses_by_direction_mₑ": {"in the ab plane": 0.23, "along c": 0.52}, "hole_density_of_states_mass_mₑ": 0.79, "effective_density_of_valence_states_at_300_K_per_cm3": 1.8e+19, "valence_top_at": "zone-boundary point k = (0, 0.5, 1)", "distance_to_the_next_valence_band_eV": 0.2}, "ground_state": {"method": "r²SCAN", "program": "dft", "energy_above_hull_meV_per_atom": 24, "magnetic_order": "none"}, "notes_on_the_results": {"notes": ["With spin–orbit coupling the conduction bottom is at Γ, so the electrons' masses may differ from these."]}, "run_times": {"this_property": ["r²SCAN single point with band energies (15 atoms, 3×3×3 k-mesh, bands at 28 k-points): 15 s on 4 vCPUs (AMD EPYC).", "r²SCAN single point with band energies, 5 runs (15 atoms, 3×3×3 k-mesh): from 13 s (bands at 177 k-points) to 25 s (bands at 257 k-points) on 16 vCPUs (AMD EPYC), summing to 97 s.", "BoltzTraP2, band interpolation and Boltzmann transport (15 atoms, 5 bands, 675 irreducible k-points): 22 s on 4 vCPUs (AMD EPYC).", "Together these used 28 vCPU-minutes."]}}